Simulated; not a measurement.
{"formula": "MgHgZn2Se4", "space_group": "I-42m", "property": "Raman spectrum", "method": {"name": "harmonic modes at Γ, from force constants by displacements in r²SCAN+rVV10, and Born charges and Raman tensors by perturbation theory in r²SCAN, with Placzek's formula for a powder's areas at 532 nm and 300 K, off resonance", "program": "The DFT code, with our own scripts for the modes, their symmetries and their areas", "known_error": "In our tests on 40 insulators, half of 110 measured Raman lines were met within 1.4%, and nine in ten within 7%; the line of largest area was the one that is measured strongest in 8 of 10 crystals (whose spectra we took from memory), and no efficiency was set against a measured one."}, "notes": ["Strongest means of largest area. Widths aren't calculated, and a narrow line may stand taller.", "Only a few kinds of bond are examined in naming a mode's motion, so it may also stretch others.", "Stability away from Γ wasn't calculated.", "The values leave out spin–orbit coupling.", "The remaining notes are on the crystal's structure and ground state.", "The gap in r²SCAN+rVV10 is typically 20 to 30% too narrow, by our tests.", "With spin–orbit coupling a gap in r²SCAN+rVV10 is usually too narrow, so it needn't be nearer the real one than the gap without."], "caution": "Some of these results are doubtful; see the notes after them.", "values": {"lines_allowed_by_symmetry": 14, "strongest_line_cm-1": 53, "strongest_line_percent_of_area": 56, "strongest_line_efficiency_1e-9_per_cm_per_sr": 960, "total_efficiency_1e-9_per_cm_per_sr": 1700, "lines": [{"frequency_cm-1": 41, "symmetry": "E", "area_percent_of_strongest": null, "kinetic_energy_and_motion": "Hg 49%, Se 26%, Zn 26%"}, {"frequency_cm-1": 53, "symmetry": "B2", "area_percent_of_strongest": 100, "kinetic_energy_and_motion": "Hg 52%, Se 35%"}, {"frequency_cm-1": 75, "symmetry": "B1", "area_percent_of_strongest": "<1", "kinetic_energy_and_motion": "Zn 69%, Se 31%"}, {"frequency_cm-1": 88, "symmetry": "E", "area_percent_of_strongest": 8, "kinetic_energy_and_motion": "Se 55%, Zn 29%"}, {"frequency_cm-1": 151, "symmetry": "E", "area_percent_of_strongest": "<1", "kinetic_energy_and_motion": "Se 54%, Zn 27%, Hg 19%"}, {"frequency_cm-1": 168, "symmetry": "A1", "area_percent_of_strongest": 25, "kinetic_energy_and_motion": "Se 100%"}, {"frequency_cm-1": 174, "symmetry": "B2", "area_percent_of_strongest": 14, "kinetic_energy_and_motion": "Se 73%, Hg 18%"}, {"frequency_cm-1": 187, "symmetry": "A1", "area_percent_of_strongest": 22, "kinetic_energy_and_motion": "Se 100%"}, {"frequency_cm-1": 193, "symmetry": "E", "area_percent_of_strongest": "<1", "kinetic_energy_and_motion": "Zn 55%, Se 42%; stretches Zn–Se"}, {"frequency_cm-1": 196, "symmetry": "B2", "area_percent_of_strongest": 1, "kinetic_energy_and_motion": "Zn 73%, Se 27%; stretches Zn–Se"}, {"frequency_cm-1": 203, "symmetry": "E", "area_percent_of_strongest": 3, "kinetic_energy_and_motion": "Se 55%, Zn 44%; stretches Zn–Se"}, {"frequency_cm-1": 206, "symmetry": "B1", "area_percent_of_strongest": 3, "kinetic_energy_and_motion": "Se 69%, Zn 31%; stretches Zn–Se"}, {"frequency_cm-1": 282, "symmetry": "E", "area_percent_of_strongest": "<1", "kinetic_energy_and_motion": "Mg 79%, Se 21%; stretches Mg–Se"}, {"frequency_cm-1": 314, "symmetry": "B2", "area_percent_of_strongest": "<1", "kinetic_energy_and_motion": "Mg 82%, Se 18%; stretches Mg–Se"}], "optical_modes_by_where_symmetry_allows_them": {"Raman": "2A1 + 2B1", "Raman and infrared": "4B2 + 6E", "neither Raman nor infrared": "A2"}, "mean_electronic_permittivity": 6.5}, "structure": {"cell": {"a": 5.789, "c": 11.845}, "sites": [["Mg", "2a", 0, 0, 0], ["Hg", "2b", 0, 0, 0.5], ["Zn", "4d", 0, 0.5, 0.25], ["Se", "8i", 0.2421, 0.2421, 0.1352]], "relaxed_in": "r²SCAN+rVV10", "starting_structure": "a calculated one from the Alexandria database"}, "ground_state": {"method": "r²SCAN+rVV10", "program": "dft", "energy_above_hull_meV_per_atom": 29, "magnetic_order": "none"}, "notes_on_the_results": {"notes": ["Its lines under 50 cm⁻¹ aren't counted among the strongest, in the shares or in the efficiencies. They lie close to the laser's own line, and their areas go nearly as the inverse square of an unsure frequency. As calculated, and in percent of the strongest line above 50 cm⁻¹, the area is 113 at 41 cm⁻¹.", "In the vibration at 53 cm⁻¹, with the largest move of an atom taken as 0.1 Å, the first-order changes of length include −0.04 to +0.04 Å for Hg–Se (2.65 Å long).", "With a least direct gap of only 1.45 eV in r²SCAN+rVV10, the Raman strengths are rough, and in our test a gap of 1.2 eV gave ZnO the wrong strongest line. They grow fast as a gap narrows, so any error in the gap shows in them, and a laser of 2.33 eV that is near the real gap, or above it, gives other strengths, by resonance.", "Polar modes are given at their transverse frequencies, with only the Raman area that is scattered within about 15 cm⁻¹ of those. Their longitudinal and oblique waves scatter at other frequencies, up to 329 cm⁻¹, and are left out of the lines, the total and the shares."]}, "run_times": {"this_property": ["r²SCAN+rVV10 finite-difference Γ-point phonons with their ground state (8 atoms, 147 k-points): 79 s on 16 vCPUs (AMD EPYC).", "r²SCAN DFPT permittivity and Born charges with their ground state (8 atoms, 147 k-points, further k-points of its own for the field's response): 34 s on 16 vCPUs (AMD EPYC).", "r²SCAN DFPT Raman tensors and χ⁽²⁾ with their ground state (8 atoms, 4×4×4 k-mesh, 8×8×8 k-mesh for the density and further k-points of its own for the field's response): 8.9 min on 16 vCPUs (AMD EPYC).", "Together these used 2.9 vCPU-hours."]}}